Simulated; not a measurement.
{"material": "amorphous C₇₃H₂₇ at 2.521 g/cm³", "nominal_atomic_percent": {"C": 73.0, "H": 27.0}, "how_its_cells_were_made": "Learned potentials (NEPs) cooled 6 melts of about 126 atoms (starting temperature 4000 K) at 35 to 560 K/ps, at the stated density. Of several coolings of each, the amorphous one of lowest energy was annealed by the learned potential PET-MAD. The amorphous ones were 5 from NEP89. VASP, in r²SCAN+rVV10 without spin, then relaxed each glass's atoms at 0 K. Springs hindered gas molecules from forming while it was hot. The density is an input. So fast a quench leaves far more dangling bonds than a real film has, and the composition may really crystallise or unmix.", "remarks": ["Some of these results are doubtful; see the notes after them."], "cells": 5, "density": {"method": "It's an input.", "g_per_cm3": 2.52}, "pressure": {"method": "The static pressure at that density, in r²SCAN+rVV10 by our DFT code.", "known_error": "It was within 1.5 GPa of VASP's in 19 films. It depends on the quench, and isn't a prediction of a deposited film's stress.", "caution": "Some of these results are doubtful; see the notes after them.", "gpa": 15.5, "notes_on_the_results": {"caution": ["At this density the quenched network is strongly compressed, so the values below aren't those of a film that is free of stress."]}}, "thermal_conductivity": {"method": "Calculated by the harmonic theory of Allen and Feldman, in r²SCAN+rVV10 without spin, by our plane-wave PAW DFT code. That relaxed each cell's atoms again at its volume, to 0.003 eV/Å, and found its force constants by perturbation theory, at 500 eV and the k-point (¼, ¼, ¼). They were interpolated to 4×4×4 wavevectors. The long-ranged forces of the Born charges are left out in every cell, where the filled and empty levels at that k-point, which may be a defect's, lie within 0.5 eV, and the levels there are smeared by 0.05 eV. A mode's diffusivity sums its couplings to the others by the heat flux, and we gave that sum's delta function a Gaussian's standard deviation of 2.7 to 2.8 meV, which is four spacings of the lower half of the modes. The modes have Bose–Einstein statistics, and the structure is frozen at every temperature. Anharmonicity, the long free paths of sound waves, any electrons' heat and a film's interfaces are left out.", "known_error": "It failed its check, and can read far too low. For 17 films of silicon nitride, silicon and carbon at room temperature, it gave a median 0.7 of the measured value, and 0.4 to 1.0 for eight in ten. It told them apart no better than one constant does. Hydrogenated silicon came out at a third of the measured value, and a bulk diamond-like carbon at under a tenth. Three carbon films read 0.8 to 1.5 at room temperature, and 0.4 to 0.9 at 100 K.", "numerical_tests": "In tests on ten networks' cells, more k-points moved the value at 300 K by 1% or less, and the Born charges' forces by up to 3%. Twice the atoms raised silicon's by 11%. VASP's force constants, with our own sum, agreed within about 1% in one cell.", "cautions": ["Some of these results are doubtful; see the notes after them."], "at_300_k_w_per_m_k": 1.61, "its_standard_error_over_the_cells": 0.05, "by_cell_at_300_k_w_per_m_k": {"1": 1.5, "2": 1.7, "3": 1.7, "4": 1.65, "5": 1.5}, "thermal_diffusivity_at_300_k_mm2_per_s": 0.825, "by_temperature_w_per_m_k": {"100 K": 0.399, "150 K": 0.731, "200 K": 1.06, "250 K": 1.36, "300 K": 1.61, "400 K": 2.0, "500 K": 2.27, "600 K": 2.45}, "notes_on_the_results": {"cautions": ["In cells 2 and 4, halving or doubling the Gaussian changes the value at 300 K by 11%.", "In every cell, halving or doubling the Gaussian changes the value at 100 K by 30 to 33%."]}}, "minimum_thermal_conductivity": {"method": "Cahill and Pohl's formula, for comparison, with the speeds of sound from Voigt's averages of VASP's r²SCAN+rVV10 elastic constants. For those a learned potential proposed how the ions follow a strain.", "known_error": "For 17 films, the value at 300 K was a median 0.75 of the measured one, and 0.55 to 1.5 for eight in ten. It told them apart no better than one constant does.", "longitudinal_and_transverse_speeds_km_per_s": [13.5, 7.95], "at_300_k_w_per_m_k": 2.0, "at_high_temperature_w_per_m_k": 5.0}, "thermodynamics": {"method": "Our harmonic sums over the same r²SCAN+rVV10 modes of our DFT code, at constant volume.", "known_error": "They weren't checked against measurements. They leave out anharmonicity, expansion, the glass transition and the configurational entropy.", "heat_capacity_j_per_g_k": {"100 K": 0.0991, "150 K": 0.237, "200 K": 0.404, "250 K": 0.587, "300 K": 0.774, "400 K": 1.13, "500 K": 1.42, "600 K": 1.65}, "vibrational_entropy_at_300_k_j_per_k_and_mole_of_atoms": 3.85, "zero_point_energy_mev_per_atom": 214.0}, "vibrations": {"method": "Our sums over the same harmonic r²SCAN+rVV10 modes and Allen–Feldman diffusivities of our DFT code, with the cells pooled. A participation ratio is 1 where all atoms share a mode's energy equally.", "known_error": "They weren't checked against measurements. In four cells of various glasses, VASP's wavenumbers agreed within about 5 cm⁻¹ (root mean square). So small a cell describes the lowest band poorly, and overstates a localised mode's participation ratio.", "columns": ["per cent of the modes", "their mean diffusivity in mm²/s", "per cent of the conductivity at 300 K", "their mean participation ratio at Γ"], "by_wavenumber_per_cm": {"0 to 200": [1.5, 2.683, 17.0, 0.34], "200 to 400": [7.9, 1.085, 31.0, 0.38], "400 to 600": [11.7, 0.809, 25.9, 0.43], "600 to 800": [13.2, 0.661, 16.1, 0.42], "800 to 1000": [12.4, 0.471, 6.6, 0.36], "1000 to 1200": [14.4, 0.271, 2.5, 0.33], "1200 to 1400": [18.1, 0.125, 0.8, 0.25], "1400 to 1600": [9.1, 0.057, 0.1, 0.11], "1600 to 1800": [2.7, 0.022, 0.0, 0.03], "1800 to 2000": [0.1, 0.0, 0.0, 0.02], "2600 to 2800": [0.1, 0.0, 0.0, 0.01], "2800 to 3000": [0.2, 0.0, 0.0, 0.01], "3000 to 3200": [5.2, 0.002, 0.0, 0.01], "3200 to 3400": [3.3, 0.001, 0.0, 0.01], "3400 to 3600": [0.2, 0.0, 0.0, 0.02]}}, "notes_on_the_results": {"remarks": ["1 of the 6 melts ended with crystallites or stacked layers, and is left out."]}, "run_times": ["r²SCAN+rVV10 relaxation, perturbation theory and Allen–Feldman sums in our DFT code, 5 runs (125 to 126 atoms): 368 to 420 s each on 16 vCPUs (AMD EPYC)."]}